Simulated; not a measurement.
{"formula": "La6As3P2Se", "space_group": "C2/m", "property": "relaxed structure and formation energy", "method": {"name": "r²SCAN+rVV10", "program": "dft"}, "notes": ["A learned potential took the relaxation's first steps, and DFT finished it. No distortion of lower symmetry was looked for, except any that an order of spins or orbitals brings, so the crystal may be unstable against one.", "The hull is built from a list of measured and predicted phases of these elements, in the same method. Most of those were relaxed by a learned potential and then loosely by DFT, which in a few left the potential's cell as it was.", "The states at the Fermi level are averaged over about 0.1 eV.", "A label such as La1 counts that element's sites, in the structure's order.", "The formation energy is relative to double hcp La, grey As, black P (measured enthalpies usually start from red P or else from white P, which lies higher) and trigonal Se.", "Our list of phases has no other structure of this formula, so none was compared."], "values": {"formation_energy_eV_per_atom": -1.942, "energy_above_hull_meV_per_atom": 7, "cohesive_energy_eV_per_atom": 5.64, "band_gap_eV": 0.0, "states_at_fermi_level_per_eV_per_atom": 0.2, "unenhanced_sommerfeld_coefficient_mJ_per_K2_per_mol_of_atoms": 0.47, "density_g_per_cm3": 5.8, "volume_Å3_per_atom": 28.59, "magnetic_order": "none", "dimensions_of_bonding": 3, "is_polar": false, "nearest_neighbours_Å": {"La–P": 3.01, "La–As": 3.02, "La–Se": 3.1}, "neighbours": {"La1": "3 P at 3.04 Å and 3 As at 3.09 Å [LaP₃As₃ octahedron]", "La2": "2 P at 3.03 Å, 3 As (1 at 3.04 and 2 at 3.08 Å) and 1 Se at 3.10 Å [LaP₂As₃Se octahedron]", "La3": "1 P at 3.01 Å, 3 As (2 at 3.02 and 1 at 3.06 Å) and 2 Se at 3.10 Å [LaPAs₃Se₂ octahedron]", "As1": "6 La (4 at 3.02 and 2 at 3.09 Å)", "As2": "6 La at 3.04 to 3.09 Å", "P": "6 La (1 at 3.01, 2 at 3.03 and 3 at 3.04 Å)", "Se": "6 La at 3.10 Å"}, "lowest_mixture_of_other_formulas": [{"formula": "La6As5Se", "space_group": "C2/m", "share_of_atoms": 0.6, "formation_energy_eV_per_atom": -1.95, "structure_is_from": "Alexandria"}, {"formula": "La6P5Se", "space_group": "C2/m", "share_of_atoms": 0.4, "formation_energy_eV_per_atom": -1.948, "structure_is_from": "Alexandria"}], "energy_above_that_mixture_meV_per_atom": 7}, "structure": {"cell": {"a": 18.828, "b": 4.325, "c": 8.653, "beta": 103.17}, "sites": [["La", "4i", 0.1684, 0, 0.0804], ["La", "4i", 0.1692, 0, 0.589], ["La", "4i", 0.4983, 0, 0.2428], ["As", "2a", 0, 0, 0], ["As", "4i", 0.335, 0, 0.6662], ["P", "4i", 0.334, 0, 0.1681], ["Se", "2c", 0, 0, 0.5]], "relaxed_in": "r²SCAN+rVV10", "before_relaxation": {"source": "a calculated one from the Alexandria database", "space_group": "C2/m", "cell": {"a": 18.867, "b": 4.333, "c": 8.675, "beta": 103.15}, "sites": [["La", "4i", 0.1685, 0, 0.0797], ["La", "4i", 0.1692, 0, 0.5896], ["La", "4i", 0.498, 0, 0.2429], ["As", "2a", 0, 0, 0], ["As", "4i", 0.335, 0, 0.6664], ["P", "4i", 0.3339, 0, 0.168], ["Se", "2c", 0, 0, 0.5]]}}, "notes_on_the_results": {"notes": ["Through its 3 As and 3 P, La1 shares edges with 12 La, and corners with 6 La (La–P/As–La 177 to 180°). Through its 3 As, 2 P and 1 Se, La2 shares edges with 12 La, and corners with 6 La (La–P/As/Se–La 177 to 180°). Through its 3 As, 1 P and 2 Se, La3 shares edges with 12 La, and corners with 6 La (La–As/P/Se–La 178 to 180°).", "No lower state came from starting with parallel spins."], "on_the_method": {"known_error": "On compounds with a large volume per atom in our tests, it missed measured formation enthalpies by 0.06 eV per atom and volumes by 1.7% on average. Its competing phases and elements may have used any of our builds. Put on one zero, their energies agreed within 0.13 meV per atom in nine of ten, but about one magnetic run in fifty ended in another state."}}, "run_times": {"relaxation_and_ground_state": ["The learned potential PET-MAD, first guess at the structure, which DFT may not use (12 atoms): 12 s on 4 vCPUs (Intel Xeon).", "r²SCAN+rVV10 single point (12 atoms, 36 k-points, spin-polarised): 30 s on 4 vCPUs (AMD EPYC).", "r²SCAN+rVV10 single point, 4 runs (12 atoms): from 8 s (96 k-points, light settings) to 16 s (288 k-points) on 16 vCPUs (AMD EPYC), summing to 49 s.", "r²SCAN+rVV10 relaxation (12 atoms, 135 k-points, 4 steps): 17 s on 16 vCPUs (AMD EPYC).", "r²SCAN+rVV10 single point with band energies (12 atoms, 162 k-points, bands at 204 k-points): 24 s on 16 vCPUs (AMD EPYC).", "Together these used 27 vCPU-minutes."]}}